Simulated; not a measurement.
{"formula": "Ba3Sr3Ca", "space_group": "P6_3/m", "property": "magnetic ground state among collinear orders", "method": {"name": "r²SCAN", "program": "dft", "known_error": "On metals with no moment on V to Ni or in an f shell in our tests, it told rightly whether a magnet has a net moment or is an antiferromagnet in 4 of 7, gave moments to 7 of 18 that have no magnetic order, and made weak magnets' moments several times too large. Its competing phases and elements may have used one too. Put on one zero, their energies agreed within 0.13 meV per atom in nine of ten, but about one magnetic run in fifty ended in another state."}, "notes": ["The moments are spins alone, and a site's is that within a sphere whose radius is about 0.4 of its atom's shortest bond.", "The polarisation is averaged over about 0.1 eV."], "caution": "Some of these results are doubtful; see the notes after them.", "values": {"magnetic_order": "ferromagnetic", "kind_of_order_is_decided_in_this_method": false, "net_moment_μB_per_formula_unit": 0.05, "magnetisation_T": 0.002, "site_moments_μB": {"Ca": -0.08}, "spin_polarisation_at_fermi_level_percent": 44, "list_of_orders": [{"order": "parallel spins", "energy_meV_per_magnetic_atom": 0}, {"order": "spins opposed in all of the Ba–Ba pairs at 6.32 Å", "energy_meV_per_magnetic_atom": 281}, {"order": "no moments", "energy_meV_per_magnetic_atom": 441}]}, "structure": {"cell": {"a": 11.593, "c": 7.002}, "sites": [["Ba", "6h", 0.0583, 0.2502, 0.25], ["Sr", "6h", 0.4867, 0.3871, 0.25], ["Ca", "2c", "1/3", "2/3", 0.25]], "relaxed_in": "r²SCAN", "starting_structure": "a calculated one from the Alexandria database"}, "ground_state": {"method": "r²SCAN", "program": "dft", "energy_above_hull_meV_per_atom": 0}, "notes_on_the_results": {"notes": ["A rougher run with slight opposed spins ended close enough in energy to parallel spins that those may not be the lowest, so the kind of order isn't decided.", "By their coarse meshes of k-points, the list's energies can be several meV off.", "DFT often gives a metal weak moments that the real one lacks, so this one's may not be real.", "This is the lowest state found from five collinear starts. The list's distances and energies, per Ca, are from rougher runs with fewer k-points, on the structure relaxed from parallel spins. With the two compared states relaxed and with the full k-points, the best other state lies 304 meV per Ca higher. One rougher run, whose opposed spins are slight within the atomic spheres, ended 151 meV per Ca above parallel spins, and isn't counted among the other states. So parallel spins may lead by less or not at all.", "The minority spin has a gap of 0.14 eV, with the Fermi level within 0.05 eV of its lower edge."]}}